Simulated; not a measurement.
{"series": "Loss of a proton from M(IV) with 2 × silicate, at a net charge of 0", "what_changes": "the element M", "about": "These values are gathered from the members' own records, and the series may have further members that aren't given here. A pair of members is compared in the methods that have both. The methods disagree on it if two put it in opposite orders, each by more than any stated margin, and it's otherwise too close to tell if one is within that margin. Signs are counted likewise. A percentage is null where the mean size is within the margin. Agreement between methods doesn't show that they're right.", "quantities": [{"quantity": "pKa, with 12 outer waters", "methods_and_checks": ["Single points in def2-TZVPD and SMD water, with any CCSD(T) in a local approximation (DLPNO) and near its basis limit, on B3LYP-D4's structures and vibrations of the lowest forms that a learned potential proposed, at 25 °C. Any CCSD(T) has ωB97M-V's outer waters. All methods share their arrangements, which scatter by about 6 kJ/mol a solute, so small differences between members may be chance. Against 183 pKa values of complexes and oxoacids that were measured, or follow from measured constants, ωB97M-V's values with 12 outer waters were 1.6 powers of ten off on average (26% of their mean size), with a mean error of −0.3. The other methods' average misses were: PBE0-D3(BJ) 2.2, r²SCAN-D4 2.6, CCSD(T) 2.1 (on 81). Between like-charged cases that differ only in the ion or the ligand, the 1548 changes were off by 55% of their measured mean size, and 90% of the 1221 of a power of ten or more had the right sign. Within one oxidation state, the 563 changes were off by 80% of their measured mean size, and 85% of the 362 of a power of ten or more had the right sign. The check of ωB97M-V, whose marks were 2 powers of ten, 50% and 85%, was missed. "], "members": [{"member": "Si", "note": "[Si(H₃SiO₄)₂(OH)₂] ⇌ [Si(H₂SiO₄)(H₃SiO₄)(OH)₂]⁻ + H⁺.", "ωB97M-V": 4.6, "PBE0-D3(BJ)": 3.0, "r²SCAN-D4": 2.3, "CCSD(T)": 5.2}, {"member": "Ti", "note": "[TiO(H₃SiO₄)₂(H₂O)₂] + H₂O ⇌ [Ti(H₃SiO₄)₂(OH)₃(H₂O)]⁻ + H⁺.", "ωB97M-V": 8.2, "PBE0-D3(BJ)": 8.9, "r²SCAN-D4": 7.3}, {"member": "Ge", "note": "[Ge(H₃SiO₄)₂(OH)₂] + 2 H₂O ⇌ [Ge(H₃SiO₄)₂(OH)₃(H₂O)]⁻ + H⁺.", "ωB97M-V": 6.1, "PBE0-D3(BJ)": 7.3, "r²SCAN-D4": 3.5}, {"member": "Zr", "note": "[Zr(H₃SiO₄)₂(OH)₂(H₂O)₃] ⇌ [Zr(H₃SiO₄)₂(OH)₃(H₂O)]⁻ + H₂O + H⁺.", "ωB97M-V": 7.3, "PBE0-D3(BJ)": 4.3, "r²SCAN-D4": 4.6}, {"member": "Hf", "note": "[Hf(H₃SiO₄)₂(OH)₂(H₂O)₂] ⇌ [Hf(H₃SiO₄)₂(OH)₃(H₂O)]⁻ + H⁺.", "ωB97M-V": 5.1, "PBE0-D3(BJ)": 4.3, "r²SCAN-D4": 2.9}], "agreement": {"margin": 0.5, "all methods": {"on_each_member's_sign": {"agree": 5, "disagree": 0}, "on_each_pair's_order": {"agree": 7, "disagree": 1, "too_close_to_tell": 2}}, "PBE0-D3(BJ) against ωB97M-V": {"on_each_member's_sign": {"agree": 5, "disagree": 0}, "on_each_pair's_order": {"agree": 7, "disagree": 1, "too_close_to_tell": 2}, "mean_difference": -0.7, "mean_absolute_difference_as_percent_of_the_mean_size": 23.3, "mean_absolute_difference_in_changes_between_members_as_percent_of_their_mean_size": 113.8}, "r²SCAN-D4 against ωB97M-V": {"on_each_member's_sign": {"agree": 5, "disagree": 0}, "on_each_pair's_order": {"agree": 9, "disagree": 0, "too_close_to_tell": 1}, "mean_difference": -2.14, "mean_absolute_difference_as_percent_of_the_mean_size": 34.2, "mean_absolute_difference_in_changes_between_members_as_percent_of_their_mean_size": 42.6}}}, {"quantity": "pKa, with no outer waters", "methods_and_checks": ["Single points in def2-TZVPD and SMD water, with any CCSD(T) in a local approximation (DLPNO) and near its basis limit, on B3LYP-D4's structures and vibrations of the lowest forms that a learned potential proposed, at 25 °C. Each species' form was chosen by ωB97M-V, allowing for outer waters, and so needn't be its lowest without them, or in another method. Against 184 pKa values of complexes and oxoacids that were measured, or follow from measured constants, ωB97M-V's values with no outer waters were 3.7 powers of ten off on average (61% of their mean size), with a mean error of −1.6. The other methods' average misses were: PBE0-D3(BJ) 3.7, r²SCAN-D4 3.6, LC-ωPBE-D3(BJ) 3.8, CCSD(T) 4.3 (on 98). Between like-charged cases that differ only in the ion or the ligand, the 1583 changes were off by 91% of their measured mean size, and 87% of the 1256 of a power of ten or more had the right sign. Within one oxidation state, the 564 changes were off by 118% of their measured mean size, and 85% of the 363 of a power of ten or more had the right sign. The check of ωB97M-V, whose marks were 2 powers of ten, 50% and 85%, was missed. "], "members": [{"member": "Si", "note": "[Si(H₃SiO₄)₂(OH)₂] ⇌ [Si(H₂SiO₄)(H₃SiO₄)(OH)₂]⁻ + H⁺.", "ωB97M-V": 6.3, "PBE0-D3(BJ)": 8.5, "r²SCAN-D4": 7.1, "LC-ωPBE-D3(BJ)": 8.8, "CCSD(T)": 8.5}, {"member": "Ti", "note": "[TiO(H₃SiO₄)₂(H₂O)₃] ⇌ [Ti(H₃SiO₄)₂(OH)₃(H₂O)]⁻ + H⁺.", "ωB97M-V": 3.9, "PBE0-D3(BJ)": 6.3, "r²SCAN-D4": 4.1, "LC-ωPBE-D3(BJ)": 7.7}, {"member": "Ge", "note": "[Ge(H₃SiO₄)₂(OH)₂] + H₂O ⇌ [Ge(H₃SiO₄)₂(OH)₃]⁻ + H⁺.", "ωB97M-V": 5.5, "PBE0-D3(BJ)": 8.8, "r²SCAN-D4": 5.9, "LC-ωPBE-D3(BJ)": 9.3, "CCSD(T)": 10.2}, {"member": "Zr", "note": "[Zr(H₃SiO₄)₂(OH)₂(H₂O)₃] ⇌ [Zr(H₃SiO₄)₂(OH)₃(H₂O)]⁻ + H₂O + H⁺.", "ωB97M-V": 3.0, "PBE0-D3(BJ)": 5.1, "r²SCAN-D4": 4.5, "LC-ωPBE-D3(BJ)": 5.3}, {"member": "Hf", "note": "[Hf(H₃SiO₄)₂(OH)₂(H₂O)₂] ⇌ [Hf(H₃SiO₄)₂(OH)₃(H₂O)]⁻ + H⁺.", "ωB97M-V": 5.3, "PBE0-D3(BJ)": 7.9, "r²SCAN-D4": 6.6, "LC-ωPBE-D3(BJ)": 8.2}], "agreement": {"margin": 0.5, "all methods": {"on_each_member's_sign": {"agree": 5, "disagree": 0}, "on_each_pair's_order": {"agree": 5, "disagree": 2, "too_close_to_tell": 3}}, "PBE0-D3(BJ) against ωB97M-V": {"on_each_member's_sign": {"agree": 5, "disagree": 0}, "on_each_pair's_order": {"agree": 8, "disagree": 0, "too_close_to_tell": 2}, "mean_difference": 2.52, "mean_absolute_difference_as_percent_of_the_mean_size": 52.5, "mean_absolute_difference_in_changes_between_members_as_percent_of_their_mean_size": 34.1}, "r²SCAN-D4 against ωB97M-V": {"on_each_member's_sign": {"agree": 5, "disagree": 0}, "on_each_pair's_order": {"agree": 7, "disagree": 0, "too_close_to_tell": 3}, "mean_difference": 0.84, "mean_absolute_difference_as_percent_of_the_mean_size": 17.5, "mean_absolute_difference_in_changes_between_members_as_percent_of_their_mean_size": 42.7}, "LC-ωPBE-D3(BJ) against ωB97M-V": {"on_each_member's_sign": {"agree": 5, "disagree": 0}, "on_each_pair's_order": {"agree": 7, "disagree": 0, "too_close_to_tell": 3}, "mean_difference": 3.06, "mean_absolute_difference_as_percent_of_the_mean_size": 63.8, "mean_absolute_difference_in_changes_between_members_as_percent_of_their_mean_size": 52.4}, "CCSD(T) against ωB97M-V": {"on_each_member's_sign": {"agree": 2, "disagree": 0}, "on_each_pair's_order": {"agree": 0, "disagree": 1}, "mean_difference": 3.45, "mean_absolute_difference_as_percent_of_the_mean_size": 58.5, "mean_absolute_difference_in_changes_between_members_as_percent_of_their_mean_size": 312.5}}}]}